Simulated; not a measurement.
{"formula": "Ba2Hg(BO3)2", "space_group": "C2/m", "property": "spin–orbit splittings at the band edges", "method": {"name": "r²SCAN with spin–orbit coupling", "program": "dft", "known_error": "In our tests on 11 semiconductors with no atom heavier than tellurium, r²SCAN's split-off energies were typically 5% under the measured ones (in Carrier and Wei, arXiv:cond-mat/0403409), while its gaps are usually too narrow, and its spin splittings have had only one test against measurement (Sakano et al., arXiv:1205.3005)."}, "notes": ["The bands, and so the gap, were made self-consistent with spin–orbit coupling, with no atom moved.", "The crystal has an inversion, which with time reversal keeps every level twofold, so no band's spins are split.", "The remaining notes are on the crystal's structure and ground state.", "The gap in r²SCAN is typically 20 to 30% too narrow, by our tests."], "structure": {"cell": {"a": 10.087, "b": 5.295, "c": 6.618, "beta": 117.27}, "sites": [["Ba", "4i", 0.2037, 0, 0.6952], ["Hg", "2a", 0, 0, 0], ["B", "4i", 0.4596, 0, 0.2443], ["O", "4i", 0.3089, 0, 0.1626], ["O", "8j", 0.0413, 0.2753, 0.2892]], "relaxed_in": "r²SCAN", "starting_structure": "a calculated one from the Open Quantum Materials Database"}, "values": {"r²SCAN_gap_without_the_coupling_eV": 1.92, "r²SCAN_gap_with_the_coupling_eV": 1.89, "valence_top_at": "Γ", "conduction_bottom_at": "Γ", "valence_spin_splitting_meV": 0, "valence_spin_splitting_coefficient_α_eV_Å": 0, "conduction_spin_splitting_meV": 0, "conduction_spin_splitting_coefficient_α_eV_Å": 0}, "ground_state": {"method": "r²SCAN", "program": "dft", "energy_above_hull_meV_per_atom": 18, "magnetic_order": "none"}, "notes_on_the_results": {"notes": ["Without the coupling, neither edge is a threefold level that lies clear of the other bands, so no split-off energy is given."]}, "run_times": {"this_property": ["r²SCAN+SOC single point with band energies (11 atoms, 60 k-points, with a search for the band edges over many further k-points): 16 s on 16 vCPUs (Intel Xeon)."]}}